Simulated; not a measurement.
{"formula": "Ba5Au2O2", "space_group": "C2/m", "property": "relaxed structure and formation energy", "method": {"name": "r²SCAN+rVV10", "program": "dft"}, "notes": ["A learned potential took the relaxation's first steps, and DFT finished it. No distortion of lower symmetry was looked for, except any that an order of spins or orbitals brings, so the crystal may be unstable against one.", "The values with spin–orbit coupling rest on a further run, with no atom moved. All the others leave it out.", "The hull is built from a list of measured and predicted phases of these elements, in the same method. Most of those were relaxed by a learned potential and then loosely by DFT, which in a few left the potential's cell as it was.", "In our tests the cohesive energies of 22 transition metals missed by 0.4 eV per atom on average, and a compound carries its elements' errors in proportion.", "The states at the Fermi level are averaged over about 0.1 eV.", "A label such as Ba1 counts that element's sites, in the structure's order.", "The formation energy is relative to bcc Ba, fcc Au and O₂ molecules.", "Our list of phases has no other structure of this formula, so none was compared."], "structure": {"cell": {"a": 13.892, "b": 5.538, "c": 7.745, "beta": 111.21}, "sites": [["Ba", "2a", 0, 0, 0], ["Ba", "4i", 0.1503, 0, 0.5519], ["Ba", "4i", 0.3406, 0, 0.1114], ["Au", "4i", 0.3995, 0, 0.7115], ["O", "4i", 0.1554, 0, 0.8753]], "relaxed_in": "r²SCAN+rVV10", "before_relaxation": {"source": "a calculated one from the Alexandria database", "space_group": "C2/m", "cell": {"a": 14.286, "b": 5.634, "c": 7.928, "beta": 110.08}, "sites": [["Ba", "2a", 0, 0, 0], ["Ba", "4i", 0.1523, 0, 0.5551], ["Ba", "4i", 0.3396, 0, 0.1029], ["Au", "4i", 0.4004, 0, 0.7111], ["O", "4i", 0.1575, 0, 0.8782]]}}, "values": {"formation_energy_eV_per_atom": -1.525, "energy_above_hull_meV_per_atom": 83, "cohesive_energy_eV_per_atom": 4.24, "band_gap_eV": 0.0, "states_at_fermi_level_per_eV_per_atom": 0.48, "unenhanced_sommerfeld_coefficient_mJ_per_K2_per_mol_of_atoms": 1.13, "density_g_per_cm3": 6.65, "volume_Å3_per_atom": 30.86, "magnetic_order": "none", "formation_energy_with_spin_orbit_eV_per_atom": -1.524, "band_gap_with_spin_orbit_eV": 0.0, "states_at_fermi_level_with_spin_orbit_per_eV_per_atom": 0.46, "dimensions_of_bonding": 3, "is_polar": false, "nearest_neighbours_Å": {"Ba–O": 2.48, "Ba–Au": 3.23}, "neighbours": {"Ba1": "2 O at 2.67 Å (180° apart) and 4 Au at 3.51 Å", "Ba2": "1 O at 2.48 Å and 3 Au (1 at 3.23 and 2 at 3.36 Å)", "Ba3": "3 O (1 at 2.56 and 2 at 2.77 Å) and 2 Au at 3.37 and 3.48 Å [BaO₃, flat, with angles of 92 and 176°]", "Au": "7 Ba at 3.23 to 3.51 Å", "O": "5 Ba at 2.48 to 2.77 Å [OBa₅ trigonal bipyramid]"}, "shortest_distances_of_other_pairs_Å": {"Ba–Ba": 3.72}, "lowest_mixture_of_other_formulas": [{"formula": "Ba3Au2", "space_group": "R-3", "share_of_atoms": 0.556, "formation_energy_eV_per_atom": -0.629, "structure_is_from": "the Materials Project"}, {"formula": "BaO", "space_group": "Fm-3m", "share_of_atoms": 0.444, "formation_energy_eV_per_atom": -2.831, "structure_is_from": "the Materials Project"}], "energy_above_that_mixture_meV_per_atom": 83}, "notes_on_the_results": {"notes": ["Through its 2 O, Ba1 shares corners with 8 Ba (Ba–O–Ba 90 to 129°). Through its 1 O, Ba2 shares corners with 4 Ba (Ba–O–Ba 92 to 129°). Through its 3 O, Ba3 shares edges with 2 Ba, and corners with 8 Ba (Ba–O–Ba 90 to 176°). That count leaves out Au.", "No moments survive from a start with parallel spins."], "on_the_method": {"known_error": "On compounds with a large volume per atom in our tests, it missed measured formation enthalpies by 0.06 eV per atom and volumes by 1.7% on average. Its competing phases and elements may have used any of our builds. Put on one zero, their energies agreed within 0.13 meV per atom in nine of ten, but about one magnetic run in fifty ended in another state."}}, "run_times": {"relaxation_and_ground_state": ["The learned potential PET-MAD, first guess at the structure, which DFT may not use (9 atoms): 17 s on 4 vCPUs (AMD EPYC).", "r²SCAN+rVV10 single point, 2 runs (9 atoms): 14 s (135 k-points, light settings) and 20 s (36 k-points, spin-polarised) on 4 vCPUs (AMD EPYC).", "r²SCAN+rVV10 single point, 2 runs (9 atoms): 12 s (360 k-points) and 18 s (135 k-points, spin-polarised, light settings) on 16 vCPUs (AMD EPYC).", "r²SCAN+rVV10 relaxation (9 atoms, 144 k-points, 6 steps): 17 s on 16 vCPUs (AMD EPYC).", "r²SCAN+rVV10 single point with band energies (9 atoms, 200 k-points, bands at 216 k-points): 17 s on 16 vCPUs (AMD EPYC).", "r²SCAN+rVV10 single point with density of states (9 atoms, 72 k-points, 576-point k-mesh for the density of states): 11 s on 16 vCPUs (AMD EPYC).", "r²SCAN+rVV10+SOC single point with density of states (9 atoms, 72 k-points, 576-point k-mesh for the density of states): 38 s on 16 vCPUs (AMD EPYC).", "Together these used 34 vCPU-minutes."]}}